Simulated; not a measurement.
{"formula": "Ba2HfZrN4", "space_group": "P4mm", "property": "phonon spectrum", "method": {"name": "harmonic phonons by finite displacements in r²SCAN", "program": "The DFT code for the forces and phonopy 4.13 for the interpolation, with our own scripts for the force constants and sums", "known_error": "In our tests of r²SCAN on insulators without moments, the highest optical frequency at Γ, without any longitudinal shift, was typically 1.3% from the measured one (91 crystals) and the entropy at 298 K 1.2% (62), with nine in ten within about 6 and 4%, but one soft polar mode was 30% too low."}, "notes": ["The force constants are from frozen waves at 7 distinct wavevectors, on a superlattice that is at least 11 Å across.", "The LO–TO splitting is from Born charges and ε∞ found by perturbation theory with r²SCAN.", "The optical frequencies at Γ are without the shift of the longitudinal modes.", "The sums over the modes are given whether or not the crystal survives to each temperature, and leave out anharmonicity and thermal expansion.", "An instability between the calculated wavevectors could be missed, as could a weak one to a uniform strain.", "The Debye temperature is that of a Debye spectrum with the same mean frequency, and can lie far from the usual one, which rests on the sound waves.", "The dispersion's lines are in the reciprocal axes of the conventional cell, and run from Γ up to the wave that doubles the primitive cell. A point with * is interpolated, which is least sure for the lowest branches, and can make a real mode imaginary. At ζ = 0 the longitudinal modes have their shift for that direction.", "The values leave out spin–orbit coupling.", "The remaining notes are on the crystal's structure and ground state.", "The gap in r²SCAN is typically 20 to 30% too narrow, by our tests."], "values": {"has_imaginary_modes": false, "highest_frequency_cm-1": 751, "optical_frequencies_at_gamma_cm-1": [73, 73, 81, 81, 105, 117, 162, 162, 203, 217, 217, 251, 251, 327, 399, 399, 475, 593, 593, 623, 715], "highest_longitudinal_frequency_at_gamma_cm-1": 746, "frequencies_at_zone_boundary_cm-1": {"Z": [39, 39, 50, 50, 78, 89, 89, 96, 123, 158, 158, 218, 222, 222, 250, 250, 329, 399, 399, 494, 593, 593, 715, 747], "R": [66, 69, 70, 73, 91, 100, 132, 143, 148, 172, 209, 245, 268, 270, 322, 325, 387, 397, 521, 525, 561, 578, 697, 714], "X": [66, 69, 75, 79, 107, 117, 129, 133, 136, 173, 208, 243, 268, 270, 324, 334, 381, 398, 521, 524, 569, 588, 688, 705], "M": [73, 73, 84, 85, 111, 111, 113, 113, 171, 187, 187, 221, 224, 224, 319, 319, 325, 325, 459, 484, 583, 594, 730, 747], "A": [85, 85, 91, 95, 111, 111, 120, 120, 161, 194, 194, 211, 214, 214, 318, 318, 326, 326, 459, 484, 578, 589, 734, 751]}, "dispersion_cm-1": {"(ζ, 0, 0)": {"ζ = 0": [0, 0, 0, 73, 80, 81, 97, 105, 117, 162, 164, 203, 217, 236, 251, 251, 327, 399, 475, 593, 593, 610, 623, 715], "ζ = 1/8*": [27, 35, 49, 78, 79, 83, 94, 110, 123, 166, 180, 202, 224, 254, 262, 266, 323, 411, 465, 585, 589, 608, 638, 713], "ζ = 1/4*": [53, 53, 76, 80, 81, 96, 103, 119, 133, 173, 202, 211, 240, 262, 295, 306, 326, 439, 443, 577, 577, 602, 662, 709], "ζ = 3/8*": [61, 69, 73, 82, 94, 113, 124, 127, 137, 174, 206, 234, 258, 269, 313, 329, 361, 413, 483, 555, 572, 592, 681, 706], "ζ = 1/2": [66, 69, 75, 79, 107, 117, 129, 133, 136, 173, 208, 243, 268, 270, 324, 334, 381, 398, 521, 524, 569, 588, 688, 705]}, "(ζ, ζ, 0)": {"ζ = 0": [0, 0, 0, 73, 80, 81, 97, 105, 117, 162, 164, 203, 217, 236, 251, 251, 327, 399, 475, 593, 593, 610, 623, 715], "ζ = 1/8*": [26, 37, 72, 73, 82, 88, 97, 111, 127, 172, 184, 204, 225, 261, 273, 283, 308, 421, 455, 579, 585, 611, 650, 713], "ζ = 1/4*": [50, 63, 82, 84, 97, 101, 108, 117, 152, 191, 195, 221, 226, 286, 292, 299, 326, 411, 451, 541, 582, 605, 692, 722], "ζ = 3/8*": [67, 75, 87, 89, 108, 110, 111, 120, 159, 193, 202, 222, 224, 254, 311, 313, 323, 359, 464, 498, 583, 596, 721, 739], "ζ = 1/2": [73, 73, 84, 85, 111, 111, 113, 113, 171, 187, 187, 221, 224, 224, 319, 319, 325, 325, 459, 484, 583, 594, 730, 747]}, "(0, 0, ζ)": {"ζ = 0": [0, 0, 0, 73, 73, 81, 81, 116, 146, 162, 162, 206, 217, 217, 251, 251, 327, 399, 399, 498, 593, 593, 715, 746], "ζ = 1/8*": [12, 12, 22, 70, 70, 83, 83, 116, 141, 161, 161, 208, 218, 218, 250, 250, 328, 399, 399, 497, 593, 593, 715, 746], "ζ = 1/4*": [23, 23, 44, 63, 63, 86, 86, 115, 131, 159, 159, 213, 220, 220, 250, 250, 328, 399, 399, 496, 593, 593, 715, 747], "ζ = 3/8*": [33, 33, 55, 55, 64, 88, 88, 106, 124, 158, 158, 217, 221, 221, 250, 250, 329, 399, 399, 495, 593, 593, 715, 747], "ζ = 1/2": [39, 39, 50, 50, 78, 89, 89, 96, 123, 158, 158, 218, 222, 222, 250, 250, 329, 399, 399, 494, 593, 593, 715, 747]}}, "density_of_states": {"bin_width_cm-1": 40, "percent_of_modes": [1, 13, 16, 8, 6, 9, 7, 8, 4, 2, 2, 3, 3, 3, 6, 2, 1, 4, 3]}, "mean_frequency_cm-1": 287, "mean_frequency_by_element_cm-1": {"Ba": 91, "Hf": 166, "Zr": 237, "N": 428}, "debye_temperature_of_the_mean_frequency_K": 551, "widest_gap_cm-1": 0, "zero_point_energy_meV_per_atom": 53.4, "vibrational_free_energy_meV_per_atom": {"50 K": 53, "100 K": 50, "200 K": 35, "298 K": 12, "600 K": -97, "1000 K": -299}, "vibrational_entropy_J_per_K_mol_atoms": {"50 K": 3.0, "100 K": 8.9, "200 K": 18.9, "298 K": 26.5, "600 K": 42.1, "1000 K": 54.3}, "isochoric_heat_capacity_J_per_K_mol_atoms": {"50 K": 5.7, "100 K": 11.3, "200 K": 17.5, "298 K": 20.5, "600 K": 23.6, "1000 K": 24.4}, "isochoric_specific_heat_at_298_K_J_per_g_K": 0.273, "mean_on_site_force_constant_N_per_m": {"Ba": 77, "Hf": 403, "Zr": 381, "N": 179}, "rms_displacement_along_one_axis_at_298_K_Å": {"Ba": 0.094, "Hf": 0.061, "Zr": 0.062, "N": 0.093}, "rms_displacement_along_one_axis_at_0_K_Å": {"Ba": 0.039, "Hf": 0.028, "Zr": 0.032, "N": 0.061}, "rms_displacement_by_axis_at_298_K_Å": {"Ba": {"c": 0.092, "perpendicular to c": 0.095}, "Hf": {"c": 0.064, "perpendicular to c": 0.06}, "Zr": {"c": 0.065, "perpendicular to c": 0.061}, "N": {"c": 0.094, "perpendicular to c": 0.092}}}, "structure": {"cell": {"a": 4.15, "c": 8.404}, "sites": [["Ba", "1a", 0, 0, 0], ["Ba", "1b", 0.5, 0.5, 0.3034], ["Hf", "1a", 0, 0, 0.5603], ["Zr", "1b", 0.5, 0.5, 0.7336], ["N", "1a", 0, 0, 0.3248], ["N", "1b", 0.5, 0.5, 0.9701], ["N", "2c", 0.5, 0, 0.6427]], "relaxed_in": "r²SCAN", "starting_structure": "a calculated one from the Open Quantum Materials Database"}, "ground_state": {"method": "r²SCAN", "program": "dft", "energy_above_hull_meV_per_atom": 0, "magnetic_order": "none"}, "notes_on_the_results": {"notes": ["The zone's boundary is listed only where a wave doubles the cell. The softest mode there has 47% of its kinetic energy on Hf, 21% on Zr, 18% on Ba and 14% on N, and moves the atoms mostly perpendicular to c.", "The spectrum has no gap wider than 6 cm⁻¹."]}, "run_times": {"this_property": ["r²SCAN single point, 15 runs (8 atoms, 144 k-points): 16 to 28 s each on 4 vCPUs (AMD EPYC), summing to 6.5 min.", "r²SCAN single point, 46 runs: from 10 s (16 atoms, 72 k-points) to 33 s (32 atoms, 36 k-points) on 16 vCPUs (AMD EPYC), summing to 13 min.", "r²SCAN DFPT permittivity and Born charges with their ground state (8 atoms, 100 k-points, further k-points of its own for the field's response): 49 s on 4 vCPUs (AMD EPYC).", "phonopy, phonon spectrum and thermal properties from given force constants (8 atoms): 2 s on 4 vCPUs (AMD EPYC).", "phonopy, phonon density of states from given force constants (8 atoms): 2 s on 4 vCPUs (AMD EPYC).", "phonopy, phonon dispersion from given force constants (8 atoms): 1 s on 4 vCPUs (AMD EPYC).", "Together these used 4.0 vCPU-hours."]}}